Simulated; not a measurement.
{"formula": "La2RhSn8", "space_group": "P4/mmm", "property": "Bader charges", "method": {"name": "r²SCAN, with Bader's analysis of the density", "program": "our DFT code", "known_error": "In our tests on over 100 crystals, our DFT code's and VASP's mean charges of an element differed by 0.01 e in the median, and by about 0.3 e at most, in perchlorates, where our DFT code's match a calculation with all the electrons."}, "notes": ["Sites are numbered by element in the order of the structure's list, and are given only where an element's atoms differ by 0.05 e or more.", "A Bader charge is not an oxidation state: in a salt it's usually smaller, and in an alloy it also counts how the atoms share the space.", "Our own script averages the atoms' charges, and gives any maximum of the density on a bond between two like atoms of a non-metal or metalloid to those atoms.", "Electrons between the atoms, as in an electride, count as an atom's unless the density has a maximum there.", "The values leave out spin–orbit coupling.", "The remaining notes are on the crystal's structure and ground state.", "r²SCAN puts grey tin, the reference for Sn, about 0.1 eV per atom too far below white tin, the metal (against the real difference in Mehl et al., arXiv:2010.07168). So a metal's formation energy can be about 0.1 eV too high for each Sn atom, as our fit to measured intermetallics also finds, with a wide scatter. That changes its energy above the hull only where elemental Sn is a competing phase."], "structure": {"cell": {"a": 4.765, "c": 12.498}, "sites": [["La", "2g", 0, 0, 0.3111], ["Rh", "1a", 0, 0, 0], ["Sn", "2e", 0, 0.5, 0.5], ["Sn", "2h", 0.5, 0.5, 0.3016], ["Sn", "4i", 0, 0.5, 0.1189]], "relaxed_in": "r²SCAN", "starting_structure": "a calculated one from the Alexandria database"}, "values": {"mean_charges_e": {"La": 1.35, "Rh": -0.83, "Sn": -0.23}, "charges_of_unlike_sites_e": {"Sn1": -0.49, "Sn2": -0.42, "Sn3": -0.01}, "mean_basin_volumes_Å3": {"La": 22.6, "Rh": 20.9, "Sn": 27.2}}, "ground_state": {"method": "r²SCAN", "program": "our DFT code", "energy_above_hull_meV_per_atom": 41, "magnetic_order": "none"}, "run_times": {"this_property": ["Our DFT code, r²SCAN single point with Bader charges (11 atoms, 324 k-points): 37 s on 4 vCPUs (AMD EPYC)."]}}